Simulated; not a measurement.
{"formula": "TeO2", "space_group": "C2", "property": "large polarons", "method": {"name": "r²SCAN, by Fröhlich's model and Feynman's solution of it, from the band masses, the Born charges and the vibrations at Γ", "program": "dft", "known_error": "In our tests on six simple semiconductors and halides, the electrons' coupling lay within 20% of the value that follows from measurements in five (listed by Devreese, arXiv:cond-mat/0004497) and was half of it in CuCl (whose measured phonon we took from memory), and holes, edges of d or f bands and compounds of Pb, Bi or Po weren't tested."}, "notes": ["Spin–orbit coupling is left out. Where an edge is made of the levels of Te, other than s levels, it can change that carrier's mass severalfold, and the other values change with the mass.", "Masses are in electron masses, at the polar phonons' energy from each band edge, and α is the Fröhlich coupling. The model leaves out short-range forces, which can trap a carrier whatever its α.", "Here k is in the reciprocal vectors of the cell that is given.", "The remaining notes are on the crystal's structure and ground state.", "The gap in r²SCAN is typically 20 to 30% too narrow, by our tests."], "values": {"electron_frohlich_coupling": 2.5, "electron_polaron_binding_meV": 145, "electron_polaron_mass_m_e": 1.7, "hole_frohlich_coupling": 3.31, "hole_polaron_binding_meV": 194, "hole_polaron_mass_m_e": 4.0, "mean_longitudinal_polar_phonon_meV": 57}, "structure": {"cell": {"a": 7.683, "b": 4.657, "c": 5.363, "beta": 95.55}, "sites": [["Te", "4c", 0.1365, 0, 0.2728], ["O", "2a", 0, 0.7901, 0], ["O", "2b", 0, 0.7952, 0.5], ["O", "4c", 0.1959, 0.214, 0.6871]], "relaxed_in": "r²SCAN", "starting_structure": "a calculated one from the Alexandria database"}, "ground_state": {"method": "r²SCAN", "program": "dft", "energy_above_hull_meV_per_atom": 35, "magnetic_order": "none"}, "notes_on_the_results": {"notes": ["ε∞ is 4.49 and ε₀ is 17.4, and 1/ε∞ − 1/ε₀, as a mean over directions, is 0.153. The longitudinal polar modes that screen most lie between 24 and 95 meV. One mean stands for them only roughly.", "Electrons, at a point near k = (0.26, 0, 0.46): the conductivity mass is 0.86, and α uses ⟨√m⟩² = 1.1. Summed over the polar modes, α is 2.50, and with a mean phonon of 56 meV the length √(ħ/2mω) is 8.0 Å. The polaron is bound by 145 meV, and its mass is 1.7. With the band's anisotropy, the coupling adds to the polaron's mass, to first order, as α = 3.39 would in a round band. By direction and band, the masses run from about 0.36 to 2.8 or more, so one mass stands for them only roughly. At the zone-boundary point k = (0, 0, 0.5) the conduction bands are within 0.03 eV of this edge, which a parabola with that conductivity mass wouldn't be, so the electrons' values are rough.", "Holes, at the zone-boundary point k = (0, 0, 0.5): the conductivity mass is 1.6, and α uses ⟨√m⟩² = 1.8. Summed over the polar modes, α is 3.31, and with a mean phonon of 56 meV the length √(ħ/2mω) is 6.1 Å. The polaron is bound by 194 meV, and its mass is 4.0. With the band's anisotropy, the coupling adds to the polaron's mass, to first order, as α = 4.26 would in a round band. By direction and band, the masses run from about 0.70 to 9.1 or more, so one mass stands for them only roughly. The band is no ellipsoid, and by a rough estimate its warping could change the polaron's mass by a tenth to a fifth.", "Each band within 0.12 eV of an edge is calculated out to 0.4 Å⁻¹ from it, and interpolated smoothly between the calculated directions. The conductivity mass is from the carriers' mean squared speed in those bands, by Boltzmann's weights. Their kT is set to two fifths of the phonons' energy, so that a parabolic band's current would be carried at that energy.", "For the coupling and the range of masses, a band is taken as a parabola in each direction, which understates α and the polaron's mass where it flattens further out. Where it doesn't reach the phonons' energy, the parabola is fitted where it comes nearest to that, and is rough. In the coupling, a split-off band counts by its Boltzmann factor at 300 K, or is left out if it's over 0.04 eV away and flat in some direction. A polaron's mass is the conductivity mass times the factor that Feynman's whole solution gives for the ellipsoid that best fits its band.", "The remaining notes are on the crystal's structure and ground state.", "The crystal lies 35 meV per atom above another structure of this formula, a measured one (COD 1520934) in space group P2_12_12_1.", "Another structure of this formula, a measured one (COD 1530871) in space group P4_32_12, lies 34 meV per atom below the crystal."]}, "run_times": {"this_property": ["r²SCAN DFPT Γ-point phonons, permittivity and Born charges with their ground state (6 atoms, 90 k-points, further k-points of its own for the field's response): 18 s on 16 vCPUs (AMD EPYC).", "r²SCAN single point with band energies, 2 runs (6 atoms, 90 k-points): 9 s (bands at 105 k-points) and 14 s (bands at 196 k-points) on 4 vCPUs.", "Together these used 6.3 vCPU-minutes."]}}